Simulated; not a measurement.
{"material": "AlN with Mg on 16.7% of the cation sites and Ti on 16.7% of the cation sites, as a (0001) film at +1% biaxial strain", "wanted": "its permittivity, stiffness and piezoelectric constants", "series": ["AlN with n Mg on cation sites and n Ti on cation sites, in a cell of 48 formula units, as a film at +1% strain: the number n changes", "AlN with 8 Mg on cation sites and 8 Ti on cation sites, in a cell of 48 formula units, as a film: the strain changes", "AlN with 8 X on cation sites and 8 Ti on cation sites, in a cell of 48 formula units, as a film at +1% strain: the element X changes", "AlN with 8 Mg on cation sites and 8 X on cation sites, in a cell of 48 formula units, as a film at +1% strain: the element X changes"], "method": "Plane-wave PAW DFT in our DFT code, at 0 K, in a neutral periodic cell of 48 formula units, Al32Mg8Ti8N48, with a smooth cutoff centred at 570 eV (510 in HSE06). Structures were searched with the learned potential PET-MAD, and relaxed on the forces of r²SCAN+rVV10. The cations are in one fixed quasi-random arrangement. The film is a bulk cell with no surfaces, whose plane is held at this strain from the same composition's stress-free wurtzite phase (positive is tensile). Its height is free. Values in r²SCAN, PBEsol and LDA are each relaxed again in that functional, on its own lattice. Gaps are between the last filled and the first empty level on four k-points that include Γ, after a search for lower electronic states, and HSE06's are on the r²SCAN+rVV10 structures. Optical permittivities and Born charges are by perturbation theory, on k-points that our DFT code refines. The ions' harmonic response, the stiffness and the Berry phases are by finite differences on the k-point (¼, ¼, ¼).", "definitions": "Permittivities are relative and at fixed strain, stiffnesses are at fixed field, and piezoelectric constants are the proper ones. All are those of one domain, with no part from moving walls, hopping defects or a change of phase. Axis 3 is c, from a cation to the anion that it bonds along c, and the tensors are averaged about it. d33f = e33/C33 and e31f = e31 − e33·C13/C33 are a clamped film's, kt² = e33²/(e33² + ε₀·ε33·C33), and the sound speed is the longitudinal one at open circuit. Stiffnesses are the slopes of the stress in the strained state, and C13 is that of σ3. The effective polar frequency is that at which one vibration with all the Born charges' strength would give the ions' part of the permittivity. The shifts are means along axis 3, for a field or a strain along it, and linearity is tested only there. Coordinations are Hoppe's effective ones.", "known_errors": ["Mean errors of r²SCAN+rVV10 against measurements at room temperature, with marks that were set beforehand: undoped wurtzites' stiffness, 5% on 15 values (mark 10%); undoped wurtzites' piezoelectric constants, 17% on 6 values (mark 20%); undoped wurtzites' static permittivity, 8% on 5 values (mark 15%); AlScN's stiffness, 5% on 14 values (mark 10%) and 8% on 6 changes with doping (mark 50%); AlScN's piezoelectric constants e, 10% on 11 values (mark 20%) and 22% on 2 changes with doping (mark 50%); AlScN's piezoelectric constants d, 13% on 7 values (mark 30%); d33 in wurtzite alloys other than AlScN, 57% on 4 values (mark 30%), which misses; their gain in d33, 37% on 6 changes with doping (mark 50%); AlN alloys' coupling, 36% on 7 values (mark 30%) and 65% on 2 changes with doping (mark 50%), which misses; AlN alloys' sound speed, 6% on 5 values (mark 7%) and 20% on 3 changes with doping (mark 50%); AlN alloys' static permittivity, 19% on 8 values (mark 20%); wurtzites' optical permittivity, 12% on 11 values (mark 10%) and 37% on 5 changes with doping (mark 50%), which misses.", "For AlN and its alloys alone, the sizes were off by these amounts: static permittivity −35 to +15% (9 values); constants e −13 to +24% (14 values); constants d −22 to +28% (9 values); coupling −4 to +94% (7 values); stiffness −16 to +14% (19 values); optical permittivity −6 to −3% (3 values).", "Most alloys' measured values are films' or resonators', and laboratories differ by up to about half, so that error may not all be the method's. Strained films, GaN's piezoelectric constants and hosts other than AlN, GaN and ZnO weren't checked against measurements.", "Against denser k-meshes, in three alloys, the semilocal permittivities, stiffnesses and e33 moved by 0.2% at most, and the shears' e by under 2%.", "In 8 polar cells VASP, along our DFT code's patterns of shifts, differed on average by 12.6% in the ions' part of ε33, 1.2% in e33 and 0.3% in C33.", "In 12 nitride alloys, the standard deviation between two or three quasi-random arrangements was 0 to 8% in e33, 1 to 12% in d33f and 0 to 5% in ε33."], "phases": {"wurtzite": {"static_permittivity_33": {"r²SCAN+rVV10": 12.19, "r²SCAN": 12.18, "PBEsol": 13.21, "LDA": 12.99}, "static_permittivity_11": {"r²SCAN+rVV10": 9.48, "r²SCAN": 9.52, "PBEsol": 10.13, "LDA": 9.9}, "optical_permittivity_33": {"r²SCAN+rVV10": 5.3, "r²SCAN": 5.27, "PBEsol": 5.84, "LDA": 5.78}, "optical_permittivity_11": {"r²SCAN+rVV10": 4.97, "r²SCAN": 4.95, "PBEsol": 5.43, "LDA": 5.37}, "e33_C_per_m2": {"r²SCAN+rVV10": 2.23, "r²SCAN": 2.14, "PBEsol": 2.34, "LDA": 2.5}, "e31_C_per_m2": {"r²SCAN+rVV10": -0.55, "r²SCAN": -0.51, "PBEsol": -0.59, "LDA": -0.63}, "e15_C_per_m2": {"r²SCAN+rVV10": -0.16, "r²SCAN": -0.15, "PBEsol": -0.19, "LDA": -0.21}, "d33f_pm_per_V": {"r²SCAN+rVV10": 9.84, "r²SCAN": 9.31, "PBEsol": 11.53, "LDA": 12.1}, "e31f_C_per_m2": {"r²SCAN+rVV10": -1.73, "r²SCAN": -1.6, "PBEsol": -1.95, "LDA": -2.16}, "thickness_coupling_kt2_percent": {"r²SCAN+rVV10": 16.9, "r²SCAN": 15.6, "PBEsol": 18.8, "LDA": 20.8}, "C33_GPa": {"r²SCAN+rVV10": 227, "r²SCAN": 230, "PBEsol": 203, "LDA": 206}, "C11_GPa": {"r²SCAN+rVV10": 320, "r²SCAN": 318, "PBEsol": 299, "LDA": 314}, "C12_GPa": {"r²SCAN+rVV10": 131, "r²SCAN": 127, "PBEsol": 128, "LDA": 137}, "C13_GPa": {"r²SCAN+rVV10": 120, "r²SCAN": 117, "PBEsol": 118, "LDA": 126}, "C44_GPa": {"r²SCAN+rVV10": 108, "r²SCAN": 108, "PBEsol": 99, "LDA": 103}, "sound_speed_along_c_km_per_s": {"r²SCAN+rVV10": 9.11, "r²SCAN": 9.12, "PBEsol": 8.74, "LDA": 8.8}, "gap_eV": {"r²SCAN+rVV10": 1.82, "r²SCAN": 1.83, "PBEsol": 1.57, "LDA": 1.54, "HSE06": 2.75}, "lattice_constants_A": {"r²SCAN+rVV10": [3.217, 4.956], "r²SCAN": [3.221, 4.968], "PBEsol": [3.225, 4.952], "LDA": [3.2, 4.903]}, "what_explains_them_in_r²SCAN+rVV10": {"c_over_a": 1.54, "mean_u": 0.391, "least_and_most_buckling_of_a_column_A": [0.39, 0.63], "volume_per_cation_site_A3": 22.22, "density_g_per_cm3": 3.29, "by_element": {"Al": {"coordination": 3.9, "bond_A": 1.901, "bader_charge_e": 2.5, "born_charge_11_33_e": [2.65, 2.8], "shift_against_N_pm_per_MV_per_cm": 0.26, "shift_against_N_pm_per_percent_of_strain": 1.08}, "Mg": {"coordination": 3.9, "bond_A": 2.059, "bader_charge_e": 1.7, "born_charge_11_33_e": [1.86, 2.08], "shift_against_N_pm_per_MV_per_cm": 0.34, "shift_against_N_pm_per_percent_of_strain": 1.66}, "Ti": {"coordination": 3.9, "bond_A": 1.926, "bader_charge_e": 2.04, "born_charge_11_33_e": [3.42, 3.77], "shift_against_N_pm_per_MV_per_cm": 0.34, "shift_against_N_pm_per_percent_of_strain": 1.91}, "N": {"coordination": 3.8, "bond_A": 1.923, "bader_charge_e": -2.29, "born_charge_11_33_e": [-2.65, -2.84]}}, "mean_stress_in_the_plane_GPa": 3.4, "effective_polar_frequency_11_33_per_cm": [615, 531], "ions'_part_of_the_permittivity_33": {"linear": 6.89, "between fields of ±1 MV/cm": 6.88}, "with_the_ions_clamped": {"e33_C_per_m2": -0.49, "C33_GPa": 382}, "ions'_part_of_e33_C_per_m2": {"linear": 2.72, "between strains of ±0.5%": 2.73}}}}, "changes": {"from": "AlN with Mg on 16.7% of the cation sites and Ti on 16.7% of the cation sites, as a (0001) film at 0% biaxial strain", "the wurtzite phase's static permittivity along c": {"r²SCAN+rVV10": 0.52, "r²SCAN": 0.5, "PBEsol": 0.61, "LDA": 0.63, "methods_agree_on_the_sign": "yes"}, "the wurtzite phase's e33, in C/m²": {"r²SCAN+rVV10": 0.33, "r²SCAN": 0.32, "PBEsol": 0.36, "LDA": 0.39, "methods_agree_on_the_sign": "yes"}, "the wurtzite phase's d33 with its plane clamped, in pm/V": {"r²SCAN+rVV10": 2.51, "r²SCAN": 2.33, "PBEsol": 3.09, "LDA": 3.35, "methods_agree_on_the_sign": "yes"}, "the wurtzite phase's thickness coupling kt², in %": {"r²SCAN+rVV10": 5.0, "r²SCAN": 4.7, "PBEsol": 5.8, "LDA": 6.4, "methods_agree_on_the_sign": "yes"}, "the wurtzite phase's C33, in GPa": {"r²SCAN+rVV10": -32, "r²SCAN": -31, "PBEsol": -32, "LDA": -35, "methods_agree_on_the_sign": "yes"}}, "r²SCAN+rVV10_structure_of_the_wurtzite_phase": {"cell_A": [[9.652, 0.0, 0.0], [0.0, 11.146, 0.0], [0.0, 0.0, 9.912]], "fractional_positions": {"Al": "0.9956 0.0027 0.0002; 0.1666 0.2450 0.0036; 0.0036 0.1623 0.2519; 0.9949 0.0028 0.5040; 0.1646 0.2493 0.5045; 0.9996 0.1681 0.7508; 0.1632 0.4126 0.7468; 0.9933 0.6699 0.2554; 0.1642 0.9245 0.2516; 0.9979 0.4981 0.5087; 0.9934 0.6675 0.7449; 0.1645 0.9214 0.7490; 0.3301 0.1647 0.2544; 0.5023 0.4102 0.2538; 0.5025 0.2463 0.5060; 0.3352 0.4989 0.0043; 0.5045 0.7498 0.9943; 0.5038 0.9247 0.2558; 0.5095 0.7557 0.5042; 0.5018 0.9133 0.7520; 0.8348 0.2453 0.9971; 0.6659 0.1619 0.2538; 0.6682 0.9994 0.5029; 0.8334 0.2445 0.5035; 0.6674 0.1654 0.7476; 0.8312 0.4141 0.7480; 0.6627 0.4986 0.9960; 0.8316 0.9230 0.2548; 0.6699 0.4997 0.5052; 0.8311 0.7552 0.5045; 0.6696 0.6668 0.7525; 0.8351 0.9216 0.7533", "Mg": "0.1665 0.4106 0.2477; 0.3386 0.9978 0.9951; 0.3374 0.0010 0.4985; 0.3341 0.1628 0.7433; 0.5038 0.4151 0.7444; 0.3365 0.6718 0.7490; 0.6678 0.9986 0.9961; 0.8280 0.7570 0.9934", "Ti": "0.9992 0.4988 0.9915; 0.1629 0.7533 0.9983; 0.1616 0.7536 0.4994; 0.4995 0.2512 0.9960; 0.3365 0.6687 0.2391; 0.3305 0.4962 0.4991; 0.8345 0.4121 0.2473; 0.6706 0.6678 0.2464", "N": "0.9980 0.0001 0.1945; 0.1641 0.2375 0.1919; 0.9984 0.1665 0.4430; 0.1595 0.4190 0.4536; 0.0005 0.0045 0.6929; 0.1526 0.2549 0.6927; 0.0009 0.1691 0.9442; 0.1696 0.4161 0.9481; 0.9898 0.5092 0.1875; 0.1583 0.7520 0.1993; 0.9932 0.6624 0.4470; 0.1485 0.9117 0.4413; 0.9969 0.5002 0.7011; 0.1509 0.7551 0.6890; 0.0059 0.6608 0.9376; 0.1539 0.9120 0.9438; 0.3332 0.9978 0.2120; 0.5021 0.2483 0.1979; 0.3323 0.1831 0.4439; 0.5077 0.4166 0.4456; 0.3326 0.9830 0.7038; 0.5131 0.2440 0.6898; 0.3338 0.1784 0.9533; 0.4972 0.4211 0.9565; 0.3464 0.5032 0.1997; 0.5044 0.7538 0.1948; 0.3384 0.6713 0.4391; 0.5158 0.9104 0.4421; 0.3199 0.4968 0.6842; 0.5156 0.7498 0.6891; 0.3318 0.6657 0.9676; 0.5038 0.9020 0.9390; 0.6685 0.0017 0.2049; 0.8346 0.2468 0.1930; 0.6697 0.1668 0.4438; 0.8355 0.4147 0.4420; 0.6699 0.0005 0.6944; 0.8348 0.2507 0.6941; 0.6699 0.1782 0.9401; 0.8299 0.4139 0.9462; 0.6668 0.4947 0.1945; 0.8333 0.7540 0.2070; 0.6706 0.6640 0.4401; 0.8350 0.9175 0.4474; 0.6823 0.5067 0.6910; 0.8332 0.7523 0.6959; 0.6579 0.6568 0.9458; 0.8457 0.9250 0.9373"}}, "run_times": ["one phase's search with PET-MAD, and its r²SCAN+rVV10 relaxations in our DFT code, 2 runs (96 atoms): 108 to 246 s each on 8 vCPUs (AMD EPYC).", "one phase's r²SCAN+rVV10 relaxations in our DFT code as a clamped film, with starts and steps from PET-MAD (96 atoms): 134 s on 8 vCPUs (Intel Xeon).", "r²SCAN+rVV10 relaxations and responses to fields and strains, for 1 phase, in our DFT code (96 atoms): 1,013 s on 16 vCPUs (Intel Xeon).", "the phases relaxed again in r²SCAN, in our DFT code, with steps from PET-MAD (96 atoms): 89 s on 8 vCPUs (Intel Xeon).", "r²SCAN relaxations and responses to fields and strains, for 1 phase, in our DFT code (96 atoms): 513 s on 16 vCPUs (AMD EPYC).", "the phases relaxed again in PBEsol, in our DFT code, with steps from PET-MAD (96 atoms): 130 s on 8 vCPUs (Intel Xeon).", "PBEsol relaxations and responses to fields and strains, for 1 phase, in our DFT code (96 atoms): 888 s on 16 vCPUs (Intel Xeon).", "the phases relaxed again in LDA, in our DFT code, with steps from PET-MAD (96 atoms): 72 s on 8 vCPUs (AMD EPYC).", "LDA relaxations and responses to fields and strains, for 1 phase, in our DFT code (96 atoms): 363 s on 16 vCPUs (AMD EPYC).", "HSE06 single points in our DFT code, with a search for lower electronic states (96 atoms): 144 s on 16 vCPUs (AMD EPYC)."]}